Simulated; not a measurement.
{"formula": "RbLiSiAs2", "space_group": "C2/m", "property": "electric field gradients and quadrupole couplings", "method": {"name": "r²SCAN+rVV10", "program": "dft", "known_error": "In our tests on 74 crystals, 83 quadrupole couplings of various elements lay typically 10% from the measured ones, and within 25% four times in five, though small ones can be far off."}, "notes": ["The gradients are for atoms at rest. Vzz is the tensor's principal value of largest size. A coupling is the size of eQVzz/h, for the isotope's tabulated quadrupole moment Q (Stone, IAEA, INDC(NDS)-0833, 2021). A site's number counts its element's sites in the structure's order."], "caution": "Some of these results are doubtful; see the notes after them.", "values": {"sites": {"Rb": {"Vzz_1e21_V_per_m2": 3.5, "asymmetry": 0.39, "isotope": "87Rb", "quadrupole_coupling_size_MHz": 11.3, "highest_NQR_line_MHz": 5.79}, "Li": {"Vzz_1e21_V_per_m2": -0.082, "asymmetry": 0.24, "isotope": "7Li", "quadrupole_coupling_size_MHz": 0.079, "highest_NQR_line_MHz": 0.04}, "Si": {"Vzz_1e21_V_per_m2": -0.44, "asymmetry": 0.12}, "As1": {"Vzz_1e21_V_per_m2": -23.0, "asymmetry": 0.66, "Vzz_axis": "along b", "isotope": "75As", "quadrupole_coupling_size_MHz": 173, "highest_NQR_line_MHz": 92.5}, "As2": {"Vzz_1e21_V_per_m2": -19.7, "asymmetry": 0.83, "Vzz_axis": "at 89° to its shortest bond (to Si)", "isotope": "75As", "quadrupole_coupling_size_MHz": 148, "highest_NQR_line_MHz": 82.0}}}, "structure": {"cell": {"a": 13.378, "b": 3.913, "c": 10.514, "beta": 119.43}, "sites": [["Rb", "4i", 0.1745, 0, 0.1352], ["Li", "4i", 0.346, 0, 0.5733], ["Si", "4i", 0.0241, 0, 0.6619], ["As", "4i", 0.1494, 0, 0.5658], ["As", "4i", 0.4591, 0, 0.1892]], "relaxed_in": "r²SCAN+rVV10", "starting_structure": "a calculated one from the Alexandria database"}, "ground_state": {"method": "r²SCAN+rVV10", "program": "dft", "energy_above_hull_meV_per_atom": 16, "magnetic_order": "none"}, "notes_on_the_results": {"notes": ["By Löwdin's projections, As1's p orbital along the axis of Vzz holds 1.70 electrons, and the two across it 1.24 each on average; As2's p orbital along the axis of Vzz holds 1.67 electrons, and the two across it 1.21 each on average. These counts move charge from anions to cations, so they compare only between sites with like neighbours, and to about 0.03 electron. In our tests such counts followed large changes of a gradient, but not always those of about 10%.", "Where the asymmetry is near 1, Vzz's sign and axis say little.", "The remaining notes are on the crystal's structure and ground state.", "In r²SCAN+rVV10, a gap as narrow as this crystal's is often half the real one, or less."]}, "run_times": {"this_property": ["r²SCAN+rVV10 single point with electric field gradients (10 atoms, 180 k-points): 10 s on 16 vCPUs (Intel Xeon).", "r²SCAN+rVV10 single point (10 atoms, 180 k-points): 9 s on 16 vCPUs (Intel Xeon).", "Together these used 5.1 vCPU-minutes."]}}